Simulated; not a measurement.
{"formula": "BaRh2Si2", "space_group": "P2_1/c", "property": "vacancy", "of": {"defect": "Rh vacancy", "site": ["Rh", "4e", 0.1391, 0.668, 0.6717], "charge": 0}, "method": {"name": "r²SCAN supercell, relaxed in a fixed cell", "program": "dft", "known_error": "In 25 pure metals the vacancy's energy was 0.3 eV from the measured one on average and up to 1.1 eV off; no alloy or metallic compound was checked, and of magnetic compounds only two oxides, whose O vacancies were 0.3 and 0.9 eV too high."}, "notes": ["It is in a supercell of 60 atoms that repeats every 10.2 Å.", "In the compound the chemical potential of Rh is at most its element's, and wherever it is lower, the vacancy costs less by as much.", "An element's sites are numbered in the order in which the structure lists them."], "caution": "The crystal's structure or ground state is in some doubt; see the notes after the results.", "structure": {"cell": {"a": 7.927, "b": 6.72, "c": 7.679, "beta": 91.36}, "sites": [["Ba", "4e", 0.2358, 0.1152, 0.4953], ["Rh", "4e", 0.1391, 0.668, 0.6717], ["Rh", "4e", 0.3785, 0.6032, 0.386], ["Si", "4e", 0.0749, 0.5781, 0.3731], ["Si", "4e", 0.4358, 0.6507, 0.6847]], "relaxed_in": "r²SCAN", "starting_structure": "a calculated one from the Materials Project"}, "values": {"formation_energy_with_its_atom_put_in_its_element_eV": 2.75, "the_same_with_no_atom_moved_eV": 2.91, "element_as": "fcc Rh (space group Fm-3m)", "change_of_net_moment_muB": 0.0}, "ground_state": {"method": "r²SCAN", "program": "dft", "energy_above_hull_meV_per_atom": 0, "magnetic_order": "none"}, "notes_on_the_results": {"notes": ["Of the sites that DFT relaxed, the cheapest is Rh1.", "Relaxing moves the nearest atoms: 4 Si by 0.03 Å outwards on average.", "A learned potential (PET-OMat) gave DFT its first guesses, and found no other low minimum by pushing the atoms around this vacancy. Also relaxed: Rh2, 0.72 eV higher (its largest move is Si's 0.28 Å). That comparison is only on the relaxation's coarser k-points.", "The remaining notes are on the crystal's structure and ground state.", "Learned potentials relaxed some other structures of this formula and put them higher, and DFT didn't calculate them, so one may still be lower."]}, "run_times": {"this_property": ["The learned potential PET-OMat, relaxations of a supercell with a vacancy (59 atoms, 2 defect positions): 52 s on 16 vCPUs (AMD EPYC).", "r²SCAN relaxation in a fixed cell, 3 runs (18 k-points): from 68 s (59 atoms, 5 steps) to 4.2 min (59 atoms, 6 steps) on 16 vCPUs, summing to 6.7 min.", "r²SCAN single point, 8 runs: from 42 s (59 atoms, 18 k-points) to 4.1 min (59 atoms, 144 k-points) on 16 vCPUs, summing to 13 min.", "r²SCAN single point (20 atoms, 54 k-points): 23 s on 4 vCPUs (AMD EPYC).", "Together these used 5.4 vCPU-hours.", "Its runs, timed or not, include those on the perfect crystal, but not any shared ones behind its element's energy."]}}